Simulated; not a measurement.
{"formula": "RbTlGa2F8", "space_group": "I-4", "property": "spin–orbit splittings at the band edges", "method": {"name": "r²SCAN with spin–orbit coupling", "program": "dft", "known_error": "In our tests on 11 semiconductors with no atom heavier than tellurium, r²SCAN's split-off energies were typically 5% under the measured ones (in Carrier and Wei, arXiv:cond-mat/0403409), while its gaps are usually too narrow, and its spin splittings have had only one test against measurement (Sakano et al., arXiv:1205.3005)."}, "notes": ["The bands, and so the gap, were made self-consistent with spin–orbit coupling, with no atom moved.", "Coordinates of k are in the reciprocal axes of the conventional cell.", "The remaining notes are on the crystal's structure and ground state.", "Without spin–orbit coupling, the gap in r²SCAN of a halide of Tl or Pb is typically about 10% too narrow.", "With spin–orbit coupling a gap in r²SCAN is usually too narrow, so it needn't be nearer the real one than the gap without."], "structure": {"cell": {"a": 5.837, "c": 12.273}, "sites": [["Rb", "2a", 0, 0, 0], ["Tl", "2c", 0, 0.5, 0.25], ["Ga", "2b", 0, 0, 0.5], ["Ga", "2d", 0, 0.5, 0.75], ["F", "8g", 0.1442, 0.2095, 0.4194], ["F", "8g", 0.145, 0.7078, 0.8312]], "relaxed_in": "r²SCAN", "starting_structure": "a calculated one from the Alexandria database"}, "values": {"r²SCAN_gap_without_the_coupling_eV": 5.42, "r²SCAN_gap_with_the_coupling_eV": 5.29, "valence_top_at": "near k = (0.04, 0.58, 0.04)", "conduction_bottom_at": "near k = (0.02, 0, 0.98)", "valence_spin_splitting_meV": 2, "conduction_spin_splitting_meV": 7, "conduction_spin_splitting_coefficient_α_eV_Å": 0.15}, "ground_state": {"method": "r²SCAN", "program": "dft", "energy_above_hull_meV_per_atom": 74, "magnetic_order": "none"}, "notes_on_the_results": {"notes": ["Without the coupling, neither edge is a threefold level that lies clear of the other bands, so no split-off energy is given.", "Spins at the valence edge: the band's two branches lie 1.8 meV apart. The edge is a valley away from the k-points at which time reversal makes them meet, so it has no linear coefficient.", "Spins at the conduction edge: the band's two branches lie 6.6 meV apart. The edge lies 0.025 Å⁻¹ from the zone-boundary point k = (0, 0, 1), where time reversal makes them meet, and under 1 meV lower than the band there. Near that point they part by 2αk, with a linear coefficient α of 0.15 eV Å across [0 0 1] and next to nothing along it. The spins turn the opposite way to k as k goes round the point, in Dresselhaus's pattern. Their component along any one axis makes up at most 50% of their squared length, with each direction of k weighted by its splitting squared. Rashba's pattern makes up 0% of the spins' squared length, with the same weights."]}, "run_times": {"this_property": ["r²SCAN+SOC single point with band energies (12 atoms, 4×4×4 k-mesh, with a search for the band edges over many further k-points): 25 s on 16 vCPUs (Intel Xeon)."]}}